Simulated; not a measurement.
{"formula": "Zr6FeSi2", "space_group": "P-62m", "property": "relaxed structure and formation energy", "method": {"name": "r²SCAN", "program": "dft", "known_error": "On magnetic metals in our tests, it missed measured formation enthalpies by 0.08 eV per atom and volumes by 2% on average. Its competing phases and elements may have used any of our builds. Put on one zero, their energies agreed within 0.13 meV per atom in nine of ten, but about one magnetic run in fifty ended in another state."}, "notes": ["A learned potential took the relaxation's first steps, and DFT finished it. No distortion of lower symmetry was looked for, except any that an order of spins or orbitals brings, so the crystal may be unstable against one.", "The hull is built from a list of measured and predicted phases of these elements, in the same method. Most of those were relaxed by a learned potential and then loosely by DFT, which in a few left the potential's cell as it was.", "In our tests the cohesive energies of 22 transition metals missed by 0.4 eV per atom on average, and a compound carries its elements' errors in proportion.", "The states at the Fermi level are averaged over about 0.1 eV.", "A label such as Zr1 counts that element's sites, in the structure's order.", "The formation energy is relative to ω-Zr (lower in r²SCAN than its usual form), ferromagnetic bcc Fe and diamond Si.", "Our list of phases has no other structure of this formula, so none was compared.", "r²SCAN puts the magnetic metals Cr, Fe and Co too low in energy beside many of their compounds, so one that has been made can seem unstable, most of all where that element is among its competing phases. In our tests, the formation energies of CoSb, Co₂P, Zr₂Co, HfCo₂, FeGe, FeSi and Cr₃Si lay about 0.1 to 0.2 eV per atom above measured ones, but those of Pt's alloys with Cr or Fe (CrPt₃, FePt, FePt₃ and Fe₃Pt) lay about as far below.", "r²SCAN can give a metal moments that are too large, or that the real one lacks, and can choose the wrong order."], "caution": "Some of these results are doubtful; see the notes after them.", "structure": {"cell": {"a": 7.453, "c": 3.649}, "sites": [["Zr", "3f", 0.4127, 0, 0], ["Zr", "3g", 0.7495, 0, 0.5], ["Fe", "1a", 0, 0, 0], ["Si", "2d", "1/3", "2/3", 0.5]], "relaxed_in": "r²SCAN", "before_relaxation": {"source": "a calculated one from the Alexandria database", "space_group": "P-62m", "cell": {"a": 7.55, "c": 3.52}, "sites": [["Zr", "3f", 0.4123, 0, 0], ["Zr", "3g", 0.7492, 0, 0.5], ["Fe", "1a", 0, 0, 0], ["Si", "2d", "1/3", "2/3", 0.5]]}}, "values": {"formation_energy_eV_per_atom": -0.483, "energy_above_hull_meV_per_atom": 101, "cohesive_energy_eV_per_atom": 5.83, "band_gap_eV": 0.0, "states_at_fermi_level_per_eV_per_atom": 0.94, "unenhanced_sommerfeld_coefficient_mJ_per_K2_per_mol_of_atoms": 2.21, "density_g_per_cm3": 6.24, "volume_Å3_per_atom": 19.5, "magnetic_order": "ferromagnetic", "kind_of_order_is_decided_in_this_method": false, "net_moment_μB_per_formula_unit": 2.39, "dimensions_of_bonding": 3, "is_polar": false, "nearest_neighbours_Å": {"Zr–Fe": 2.61, "Zr–Si": 2.84}, "neighbours": {"Zr1": "4 Si at 2.90 Å, 1 Fe at 3.08 Å and 8 Zr (2 at 3.10, 4 at 3.25 and 2 at 3.65 Å)", "Zr2": "2 Fe at 2.61 Å, 2 Si at 2.84 Å and 10 Zr (8 at 3.10 to 3.25 and 2 at 3.65 Å)", "Fe": "9 Zr (6 at 2.61 and 3 at 3.08 Å)", "Si": "9 Zr (3 at 2.84 and 6 at 2.90 Å)"}, "shortest_distances_of_other_pairs_Å": {"Fe–Fe": 3.65, "Si–Si": 3.65}, "lowest_mixture_of_other_formulas": [{"formula": "Zr2Si", "space_group": "I4/mcm", "share_of_atoms": 0.667, "formation_energy_eV_per_atom": -0.827, "structure_is_from": "the Materials Project"}, {"formula": "ZrFe2", "space_group": "Fd-3m", "share_of_atoms": 0.167, "formation_energy_eV_per_atom": -0.199, "structure_is_from": "the Materials Project"}, {"formula": "Zr", "share_of_atoms": 0.167}], "energy_above_that_mixture_meV_per_atom": 101}, "notes_on_the_results": {"notes": ["The relaxed crystal is itself among the listed phases, one built by analogy with a form of Zr₆FeSn₂.", "The magnetic order is undecided, since the lowest states are too close to rank with confidence."]}, "run_times": {"relaxation_and_ground_state": ["The learned potential PET-OMat, first guess at the structure, which DFT may not use (9 atoms): 11 s on 4 vCPUs (AMD EPYC).", "r²SCAN single point, 11 runs (9 atoms): from 13 s (297 k-points, light settings) to 70 s (686 k-points, spin-polarised) on 4 vCPUs (AMD EPYC), summing to 5.8 min.", "r²SCAN single point, 9 runs (spin-polarised): from 13 s (18 atoms, 162 k-points, light settings) to 1.9 min (36 atoms, 144 k-points, light settings) on 16 vCPUs (AMD EPYC), summing to 6.1 min.", "r²SCAN relaxation, 2 runs (spin-polarised): 16 s (9 atoms, 275 k-points, 6 steps) and 33 s (18 atoms, 112 k-points, 5 steps) on 16 vCPUs (AMD EPYC).", "r²SCAN single point with band energies (9 atoms, 672 k-points, bands at 132 k-points, spin-polarised): 28 s on 16 vCPUs (AMD EPYC).", "Together these used 2.4 vCPU-hours."]}}